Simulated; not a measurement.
{"formula": "Y6ScZn2", "space_group": "C2/m", "property": "orbital make-up of the electronic states", "method": {"name": "r²SCAN, with Löwdin's projections of the states", "program": "our DFT code", "known_error": "In our tests on 61 crystals, our DFT code and VASP agreed within 0.05 eV on a centre and 1 point on a share nine times in ten, but another choice of orbitals often changes a share by 10 to 60% of itself, and typically moves a centre by 0.1 eV, or by 0.3 for an early metal's d and 0.7 for a metal's p."}, "notes": ["Our DFT code projects the states on free atoms' orbitals, made orthogonal by Löwdin's method, and our own script averages over energy, so counts and shares are approximate.", "A shell's centre is the mean energy of the middle 80% of its filled states, over all its element's atoms, and its marks are the means around their 10% and 90% points. Its count includes its share of the bonds, so a formally empty shell has one too.", "In our tests against measurement (in arXiv:1505.05245 and arXiv:2007.11150), r²SCAN put the d states of Zn and Cd 1.6 to 3.2 eV too high.", "Energies are from the Fermi level, and states are counted down to −17 eV. A shell may have gaps between its marks, so its centre is a mean and needn't be a level. Weight in a distant band can pull a mark far out, and the centre too.", "Densities of states are of both spins, and are converged to about 5%, except beside narrow peaks and in dips. Those at the Fermi level are averaged over about 0.1 eV, so beside a steep edge they take in its tail.", "The rest of the states lies in shells that aren't named, such as most elements' outer s, or in no orbital, as between the atoms. Most metals' empty p shells aren't projected on, so their neighbours' counts and shares take in part of that weight.", "The d shells of Y and Sc are wide enough to take in part of the neighbours' states, so their weight in the filled states and at the Fermi level can be too high."], "caution": "The crystal's structure or ground state is in some doubt; see the notes after the results.", "structure": {"cell": {"a": 12.284, "b": 3.611, "c": 11.996, "beta": 111.9}, "sites": [["Y", "4i", 0.0413, 0, 0.3141], ["Y", "4i", 0.3171, 0, 0.1206], ["Y", "4i", 0.3317, 0, 0.4077], ["Sc", "2a", 0, 0, 0], ["Zn", "4i", 0.3466, 0, 0.816]], "relaxed_in": "r²SCAN", "starting_structure": "a calculated one from the Alexandria database"}, "values": {"filled_shells": {"Y 4d": {"electrons_per_atom": 2.2, "centre_eV": -1.01, "lower_mark_eV": -2.8, "upper_mark_eV": -0.2}, "Sc 3d": {"electrons_per_atom": 1.8, "centre_eV": -1.0, "lower_mark_eV": -3.2, "upper_mark_eV": -0.2}, "Zn 3d": {"electrons_per_atom": 9.9, "centre_eV": -7.09, "lower_mark_eV": -7.2, "upper_mark_eV": -7.0}}, "states_at_the_fermi_level_per_eV_per_atom": 0.84, "mean_states_per_eV_per_atom_in_ranges_from_the_fermi_level": {"−1.5 to 0 eV": 1.03, "−0.3 to 0 eV": 1.04, "0 to 0.3 eV": 0.87, "0 to 1.5 eV": 1.08}, "shares_at_the_fermi_level_percent": {"Y 4d": 68, "Sc 3d": 14, "the rest": 18}, "states_at_the_fermi_level_per_eV_per_atom_of_its_element": {"Y 4d": 0.85, "Sc 3d": 1.02, "Zn 3d": 0.011}}, "ground_state": {"method": "r²SCAN", "program": "our DFT code", "energy_above_hull_meV_per_atom": 67, "magnetic_order": "ferromagnetic"}, "notes_on_the_results": {"notes": ["Within 1.5 eV of the Fermi level the density of states, per eV and atom and averaged over about 0.1 eV, is highest (1.38) at −0.50 eV. Within 1.5 eV of the Fermi level it is lowest (0.68) at the lower end of that range.", "The remaining notes are on the crystal's structure and ground state.", "DFT often gives a metal weak moments that the real one lacks, so this one's may not be real."]}, "run_times": {"this_property": ["Our DFT code, r²SCAN single point with density of states (9 atoms, 11×11×11 k-mesh, 19×19×19 k-mesh for the density of states, spin-polarised): 6.9 min on 16 vCPUs (AMD EPYC)."]}}